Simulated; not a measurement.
{"formula": "Cu2Ag8In", "space_group": "C2/m", "property": "Bader charges", "method": {"name": "r²SCAN, with Bader's analysis of the density", "program": "our DFT code", "known_error": "In our tests on over 100 crystals, our DFT code's and VASP's mean charges of an element differed by 0.01 e in the median, and by about 0.3 e at most, in perchlorates, where our DFT code's match a calculation with all the electrons."}, "notes": ["A Bader charge is not an oxidation state: in a salt it's usually smaller, and in an alloy it also counts how the atoms share the space.", "Our own script averages the atoms' charges, and gives any maximum of the density on a bond between two like atoms of a non-metal or metalloid to those atoms.", "Electrons between the atoms, as in an electride, count as an atom's unless the density has a maximum there."], "structure": {"cell": {"a": 14.48, "b": 4.091, "c": 6.457, "beta": 106.5}, "sites": [["Cu", "4i", 0.2723, 0, 0.3661], ["Ag", "4i", 0.1004, 0, 0.4664], ["Ag", "4i", 0.1844, 0, 0.9186], ["Ag", "4i", 0.3542, 0, 0.7937], ["Ag", "4i", 0.4504, 0, 0.2755], ["In", "2a", 0, 0, 0]], "relaxed_in": "r²SCAN", "starting_structure": "a calculated one from the Alexandria database"}, "values": {"mean_charges_e": {"Cu": 0.11, "Ag": -0.09, "In": 0.47}, "mean_basin_volumes_Å3": {"Cu": 13.2, "Ag": 17.4, "In": 17.9}}, "ground_state": {"method": "r²SCAN", "program": "our DFT code", "energy_above_hull_meV_per_atom": 69, "magnetic_order": "none"}, "run_times": {"this_property": ["Our DFT code, r²SCAN single point with Bader charges (11 atoms, 540 k-points): 14 s on 16 vCPUs (AMD EPYC)."]}}